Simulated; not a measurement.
{"formula": "CsMnTiS3", "space_group": "P-1", "property": "relaxed structure and formation energy", "method": {"name": "r²SCAN", "program": "dft", "known_error": "On compounds other than oxides and halides in our tests, it missed measured formation enthalpies by 0.06 eV per atom and volumes by 1.6% on average. Its competing phases and elements may have used any of our builds. Put on one zero, their energies agreed within 0.13 meV per atom in nine of ten, but about one magnetic run in fifty ended in another state."}, "notes": ["A learned potential took the relaxation's first steps, and DFT finished it. No distortion of lower symmetry was looked for, except any that an order of spins or orbitals brings, so the crystal may be unstable against one.", "The hull is built from a list of measured and predicted phases of these elements, in the same method. Most of those were relaxed by a learned potential and then loosely by DFT, which in a few left the potential's cell as it was.", "In our tests the cohesive energies of 22 transition metals missed by 0.4 eV per atom on average, and a compound carries its elements' errors in proportion.", "A label such as Cs1 counts that element's sites, in the structure's order.", "The formation energy is relative to bcc Cs, antiferromagnetic δ-Mn (lower in r²SCAN than its usual form), ω-Ti (lower in r²SCAN than its usual form) and orthorhombic S₈.", "Our list of phases has no other structure of this formula, so none was compared.", "r²SCAN can choose the wrong magnetic order, or give one to a crystal that really has none."], "caution": "Some of these results are doubtful; see the notes after them.", "values": {"formation_energy_eV_per_atom": -1.437, "energy_above_hull_meV_per_atom": 61, "cohesive_energy_eV_per_atom": 4.35, "band_gap_eV": 0.33, "gap_is_direct": false, "least_direct_gap_eV": 0.4, "density_g_per_cm3": 3.81, "volume_Å3_per_atom": 24.1, "magnetic_order": "ferrimagnetic", "kind_of_order_is_decided_in_this_method": false, "net_moment_μB_per_formula_unit": 0.0, "dimensions_of_bonding": 3, "is_polar": false, "nearest_neighbours_Å": {"Mn–S": 2.29, "Ti–S": 2.47, "Cs–S": 3.45}, "neighbours": {"Cs1 and Cs2": "8 S at 3.45 to 3.68 Å", "Mn1": "4 S (1 at 2.31, 1 at 2.32 and 2 at 2.33 Å) and 4 Ti at 3.00 to 3.22 Å [MnS₄ tetrahedron, angles 104 to 122°]", "Mn2": "4 S (1 at 2.29, 1 at 2.33 and 2 at 2.34 Å) and 3 Ti (1 at 3.07, 1 at 3.08 and 1 at 3.15 Å) [MnS₄ tetrahedron, angles 103 to 123°]", "Ti1 and Ti2": "6 S at 2.53 to 2.61 Å and 4 Mn at 3.07 to 3.21 Å [TiS₆ octahedron, angles 85 to 95°]", "Ti3": "6 S at 2.47 to 2.70 Å and 3 Mn (1 at 3.00, 1 at 3.15 and 1 at 3.22 Å) [TiS₆ octahedron, angles 84 to 97°]", "S1, S3, S4 and S6": "1 Mn at 2.29 to 2.34 Å, 2 Ti at 2.47 to 2.61 Å and 3 Cs at 3.54 to 3.68 Å", "S2 and S5": "2 Mn at 2.32 to 2.34 Å, 2 Ti at 2.54 to 2.70 Å and 2 Cs at 3.45 to 3.50 Å"}, "shortest_distances_of_other_pairs_Å": {"Mn–Mn": 3.7, "Cs–Cs": 3.73, "Ti–Ti": 3.74, "Cs–Mn": 3.94}, "lowest_mixture_of_other_formulas": [{"formula": "Cs2Mn3S4", "space_group": "Ibam", "share_of_atoms": 0.5, "formation_energy_eV_per_atom": -1.331, "structure_is_from": "the Materials Project"}, {"formula": "CsTi2S4", "space_group": "Pmmn", "share_of_atoms": 0.292, "formation_energy_eV_per_atom": -1.654, "structure_is_by_analogy": true}, {"formula": "CsTi6S8", "space_group": "P-3", "share_of_atoms": 0.208, "formation_energy_eV_per_atom": -1.68, "structure_is_by_analogy": true}], "energy_above_that_mixture_meV_per_atom": 61}, "structure": {"cell": {"a": 7.491, "b": 8.011, "c": 10.583, "alpha": 85.6, "beta": 69.33, "gamma": 76.79}, "sites": [["Cs", "2i", 0.2456, 0.517, 0.2494], ["Cs", "2i", 0.2537, 0.4831, 0.749], ["Mn", "2i", 0.1117, 0.0666, 0.2548], ["Mn", "2i", 0.3888, 0.9283, 0.7602], ["Ti", "1a", 0, 0, 0], ["Ti", "1d", 0.5, 0, 0], ["Ti", "2i", 0.2539, 0.0027, 0.4892], ["S", "2i", 0.037, 0.7874, 0.5421], ["S", "2i", 0.0988, 0.1047, 0.7499], ["S", "2i", 0.1749, 0.2091, 0.0481], ["S", "2i", 0.3241, 0.7815, 0.9598], ["S", "2i", 0.4062, 0.8888, 0.2487], ["S", "2i", 0.4673, 0.2093, 0.4503]], "relaxed_in": "r²SCAN", "before_relaxation": {"source": "a calculated one from the Alexandria database", "space_group": "Cmcm", "cell": {"a": 3.71, "b": 15.767, "c": 9.659}, "sites": [["Cs", "4c", 0, 0.257, 0.25], ["Mn", "4c", 0, 0.5343, 0.25], ["Ti", "4a", 0, 0, 0], ["S", "4c", 0, 0.9455, 0.25], ["S", "8f", 0, 0.3939, 0.5447]]}}, "notes_on_the_results": {"notes": ["The crystal's relaxation began in space group Cmcm with 12 atoms in the primitive cell, and didn't keep that symmetry.", "Through its 4 S, each Mn shares edges with 4 Ti, and corners with 2 Mn (Mn–S–Mn 105 to 109°). Through its 6 S, each Ti shares edges with 4 Mn and 2 Ti, and corners with 2 Ti (Ti–S–Ti 140 to 145°). That count leaves out Cs.", "The magnetic order is undecided, since the runs disagree on how the lowest states rank.", "Against the structure on which the magnetic orders were first compared, the lowest one's relaxation strains the crystal by up to 1.0% and shifts atoms by up to 0.11 Å.", "The band gap runs from the top of the valence bands at a point near k = (0.44, 0.11, 0.29) in the spin of the positive moments to the bottom of the conduction bands at the zone-boundary point k = (0, 0.5, 0) in the other. The least direct gap within one spin lies at the zone-boundary point k = (0, 0.5, −0.5). Here k is in the reciprocal axes of the conventional cell.", "Without a U, the gap in r²SCAN of a compound with moments on an open d shell can be several times too narrow."]}, "run_times": {"relaxation_and_ground_state": ["The learned potential PET-OMat, first guess at the structure, which DFT may not use (12 atoms): 9 s on 4 vCPUs (AMD EPYC).", "r²SCAN single point, 2 runs (12 atoms, spin-polarised): 47 s (48 k-points) and 81 s (120 k-points, light settings) on 4 vCPUs (Intel Xeon).", "r²SCAN relaxation, 3 runs (spin-polarised): from 10 s (12 atoms, 144 k-points, 5 steps) to 88 s (24 atoms, 72 k-points, 6 steps) on 16 vCPUs, summing to 2.8 min.", "r²SCAN single point, 2 runs (12 atoms, 120 k-points, spin-polarised, light settings): 24 to 76 s each on 4 vCPUs (Intel Xeon).", "r²SCAN single point, 16 runs (spin-polarised): from 5 s (12 atoms, 144 k-points, light settings) to 89 s (24 atoms, 160 k-points) on 16 vCPUs, summing to 7.9 min.", "r²SCAN single point with band energies, 2 runs (24 atoms, 160 k-points, spin-polarised): 59 s (bands at 89 k-points) and 2.5 min (bands at 180 k-points) on 16 vCPUs.", "Together these used 4.1 vCPU-hours."]}}